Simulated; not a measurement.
{"formula": "GaAlSeS", "space_group": "P3m1", "property": "refractive index and optical absorption", "method": {"name": "r²SCAN+rVV10 by independent particles, moved to HSE06's gap, without excitons, local fields, phonons or spin–orbit coupling", "program": "dft", "known_error": "In our tests on 54 crystals with direct gaps over 1.2 eV, it missed the refractive index measured below the gap by 3% on average, while Abbe numbers were about a quarter too high, and absorption near the edge was often only half the measured."}, "notes": ["Local fields would lower the index and the absorption most for light polarised perpendicular to its layers. In our tests on four layered semiconductors, that index less the one within the layers was 0.2 to 0.6 too high, so a large birefringence may be half the real one, and a small one many times too small or of the wrong sign.", "The onsets share the error of HSE06's gap. In our tests on 150 semiconductors to which it gave 1 to 4 eV, HSE06 missed the measured gap by 0.3 eV on average, and was up to about 1 eV too narrow in ionic ones.", "The remaining notes are on the crystal's structure and ground state.", "The gap in r²SCAN+rVV10 is typically 20 to 30% too narrow, by our tests."], "values": {"refractive_index_at_long_wavelengths": 2.49, "electronic_permittivity": 6.2, "refractive_index_at_589_nm": 2.65, "refractive_index_at_589_nm_by_polarisation": {"across c": 2.68, "along c": 2.59}, "birefringence_at_long_wavelengths": 0.092, "birefringence_at_589_nm": 0.084, "abbe_number": null, "onset_of_direct_absorption_at_1_per_μm_eV": 2.97, "onset_above_band_gap_eV": 0.89, "onset_of_direct_absorption_at_10_per_μm_eV": 3.43, "direct_absorption_at_589_nm_per_μm": 0, "efficiency_of_an_ideal_solar_cell_0.5_μm_thick_by_direct_absorption_percent": 4.6}, "structure": {"cell": {"a": 3.673, "c": 7.95}, "sites": [["Ga", "1a", 0, 0, 0], ["Al", "1a", 0, 0, 0.312], ["Se", "1b", "1/3", "2/3", 0.848], ["S", "1c", "2/3", "1/3", 0.4346]], "relaxed_in": "r²SCAN+rVV10", "starting_structure": "a calculated one from the Alexandria database"}, "ground_state": {"method": "r²SCAN+rVV10", "program": "dft", "energy_above_hull_meV_per_atom": 67, "magnetic_order": "none"}, "notes_on_the_results": {"notes": ["Every transition is moved up by 0.39 eV, which makes the least direct gap 2.67 eV, as in HSE06. The band gap in HSE06 is 2.09 eV, and without phonons nothing is absorbed between the two.", "The transition across r²SCAN+rVV10's least direct gap, at A, is allowed: its Kane energy 2|p|²/m is 2.32 eV, as a mean over polarisations (0.00 across c and 7.0 along c).", "Direct absorption that is under 1 per μm, but can still matter in a thick piece, begins at the least direct gap of 2.67 eV.", "Some polarisation reaches 1 per μm at 2.70 eV, and at 3.09 eV all of them do, a spread of 0.39 eV. By axis, it is first reached at 3.09 eV across c and 2.70 eV along c.", "Up to 10 eV, the mean ε₂, smoothed by 0.1 eV, has peaks of 15 at 5.7 eV and 8.8 at 7.7 eV.", "The mean index rises by 0.1458 from 656 to 486 nm, for an Abbe number of 11.3, which doesn't count, since the crystal absorbs at or near those wavelengths.", "Sunlight (AM1.5G) offers 12.8 mA/cm² above the band gap of 2.09 eV, of which a film 500 nm thick on a mirror, with no reflection at its front, absorbs 2.8 by direct transitions. With only the radiative loss of a perfect absorber with that gap, a film's efficiency would be 4.6%. With so indirect a gap a real film also absorbs with a phonon's help, as silicon does, and could be far more efficient."]}, "run_times": {"this_property": ["HSE06 single point with band energies (4 atoms, 108 k-points, bands at 2 k-points): 13 s on 16 vCPUs (AMD EPYC).", "r²SCAN+rVV10 single point with independent-particle optics (4 atoms, 243 k-points, 37 bands, k·p interpolation between the k-points): 18 s on 4 vCPUs (AMD EPYC).", "r²SCAN+rVV10 single point with independent-particle optics (4 atoms, 243 k-points, 1 k-point for the optics, 8 empty bands): 10 s on 4 vCPUs (AMD EPYC).", "Together these used 5.3 vCPU-minutes."]}}